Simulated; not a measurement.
{"material": "amorphous Al₀.₅Si₀.₅O₀.₃₉N₀.₉₁ on Si", "family": "amorphous insulators on silicon, germanium and other cubic channels", "design": {"channel": "Si", "host": "Si", "guest": "Al", "share": 0.5, "nitrogen": 0.7}, "what": "one cell of amorphous Al₀.₅Si₀.₅O₀.₃₉N₀.₉₁", "formula": "Al29N53O22Si29", "method": "Quenched from the melt with the learned potential PET-MAD, which also gave the vibrations, and relaxed with its cell in r²SCAN (our DFT code). The gap with vibrations is from one snapshot, so its difference from the gap at rest is noisy. A gap is at Γ. It passes over one filled level for every 20 anions, and up to as many empty ones that are spread over fewer than ten atoms. The optical permittivity is from r²SCAN in VASP.", "check_against_measurements": {"summary": "This method failed its check, against internal photoemission from one group on 12 channels and photoemission from seven groups on silicon. Between channels, a change in the insulator's conduction edge over the channel's valence edge was 0.68 eV off (root mean square), where 0.5 was allowed and predicting no change gives 0.70. A change of insulator was 0.69 eV off for electrons, against 0.64, and 0.87 for holes, against 0.92. Without silica, both were about twice as far off as predicting no change. Against internal photoemission, the conduction edges of insulators other than silica lay 0.5 eV too low on silicon, on average, and 0.5 eV too high on germanium. Barriers for holes were 0.7 eV too high on average, and Al₂O₃'s and HfO₂'s on silicon 0.9 to 2.3 eV too high. Nine of the alloy channels weren't compared, SiGe among them. The channel's gap, which the barrier for electrons subtracts, is unchecked, as are the density, the permittivity and the bonds.", "properties": {}}, "caveats": ["By our own rule, a cell is partly crystallised if its cations' strongest Bragg peak is over half a perfect crystal's. Glassy ones have 0.15 to 0.4 of it, and some lie between.", "The hybrid's gaps of these glasses can miss those of real films by about 2 eV either way. Silica's is 9.9 eV against a measured 8.9 (Afanas'ev and Stesmans, 2000)."], "quench_ps": 14.1, "partly_crystallised": false, "density_g_cm3": 2.803, "optical_permittivity_zz": 3.526, "gap_ev": {"r2scan": 3.426, "hse06": 4.282, "dielectric_dependent_pbe0": 5.308, "dielectric_dependent_pbe0_with_vibrations": 5.101}, "cations": {"Al": {"anions_around": 4.138, "median_bond_angstrom": 1.876}, "Si": {"anions_around": 4.0, "median_bond_angstrom": 1.713}}, "largest_force_left_ev_angstrom": 0.026, "structure_from_learned_potential": {"lattice_angstrom": [[11.697, 0.0, 0.0], [0.0, 11.697, 0.0], [0.0, 0.0, 11.697]], "sites_fractional": [["Si", 0.2834, 0.9779, 0.1308], ["Al", 0.7386, 0.0943, 0.7058], ["N", 0.827, 0.8085, 0.9694], ["N", 0.2835, 0.8448, 0.4902], ["O", 0.6947, 0.2521, 0.5148], ["N", 0.0937, 0.7536, 0.3843], ["Si", 0.2004, 0.2898, 0.4806], ["Si", 0.1818, 0.4667, 0.8755], ["Al", 0.3392, 0.3196, 0.7969], ["N", 0.754, 0.2457, 0.7722], ["O", 0.3759, 0.4435, 0.6943], ["Al", 0.9712, 0.0502, 0.6179], ["O", 0.9006, 0.3826, 0.1276], ["Si", 0.4244, 0.7833, 0.2227], ["O", 0.779, 0.9955, 0.1339], ["N", 0.1655, 0.59, 0.8053], ["Al", 0.9416, 0.3851, 0.9758], ["N", 0.5624, 0.4606, 0.5475], ["Al", 0.7052, 0.3988, 0.5308], ["N", 0.2038, 0.6382, 0.0325], ["N", 0.4231, 0.9414, 0.8663], ["N", 0.1496, 0.8295, 0.886], ["N", 0.1561, 0.9047, 0.159], ["Al", 0.0226, 0.1319, 0.3747], ["N", 0.6912, 0.5222, 0.2133], ["O", 0.8361, 0.6373, 0.7978], ["N", 0.4751, 0.4975, 0.3128], ["Si", 0.7031, 0.0878, 0.2259], ["Al", 0.8984, 0.9175, 0.8836], ["N", 0.3885, 0.8812, 0.1217], ["O", 0.672, 0.6435, 0.9705], ["Si", 0.3113, 0.0318, 0.8685], ["Al", 0.66, 0.3529, 0.8573], ["N", 0.5213, 0.6932, 0.157], ["N", 0.2583, 0.4714, 0.1919], ["Al", 0.3916, 0.7672, 0.5898], ["Si", 0.834, 0.798, 0.2888], ["Al", 0.975, 0.1061, 0.8654], ["Si", 0.4316, 0.8105, 0.7959], ["N", 0.209, 0.6074, 0.5599], ["O", 0.7951, 0.4549, 0.4157], ["O", 0.8974, 0.416, 0.8249], ["Si", 0.5306, 0.9719, 0.6202], ["Al", 0.1193, 0.8685, 0.5061], ["O", 0.5872, 0.0711, 0.7146], ["Si", 0.188, 0.6783, 0.687], ["Al", 0.4754, 0.8759, 0.9977], ["Al", 0.1144, 0.281, 0.6728], ["N", 0.9839, 0.2066, 0.7203], ["Si", 0.8067, 0.5107, 0.7471], ["N", 0.6399, 0.1738, 0.9466], ["Si", 0.8777, 0.3089, 0.725], ["Si", 0.5468, 0.5491, 0.1915], ["Al", 0.1393, 0.495, 0.4884], ["O", 0.1795, 0.3553, 0.7855], ["Al", 0.2433, 0.7042, 0.8996], ["N", 0.7487, 0.073, 0.3638], ["N", 0.5069, 0.5128, 0.0533], ["O", 0.7327, 0.7945, 0.1935], ["O", 0.6461, 0.625, 0.4079], ["N", 0.3637, 0.1559, 0.802], ["N", 0.3006, 0.3995, 0.9502], ["N", 0.4177, 0.6379, 0.4973], ["Si", 0.7779, 0.1644, 0.9044], ["N", 0.8137, 0.0584, 0.5709], ["Si", 0.7512, 0.5651, 0.3374], ["Si", 0.3479, 0.425, 0.3042], ["Al", 0.1245, 0.9291, 0.0012], ["Al", 0.5312, 0.4453, 0.7031], ["N", 0.1599, 0.2167, 0.3646], ["N", 0.4195, 0.035, 0.5513], ["Si", 0.7367, 0.8677, 0.0742], ["Al", 0.3424, 0.5139, 0.5644], ["N", 0.6694, 0.4811, 0.7696], ["O", 0.7979, 0.8531, 0.4125], ["N", 0.0916, 0.4379, 0.9956], ["O", 0.627, 0.9445, 0.5245], ["N", 0.0511, 0.012, 0.4892], ["Si", 0.5278, 0.559, 0.444], ["Si", 0.2288, 0.6189, 0.172], ["N", 0.3201, 0.7347, 0.7327], ["N", 0.4559, 0.7299, 0.9196], ["N", 0.0015, 0.9751, 0.7596], ["Si", 0.0836, 0.8098, 0.239], ["Al", 0.7842, 0.4798, 0.0998], ["Al", 0.3819, 0.9466, 0.4246], ["Si", 0.638, 0.2569, 0.0687], ["N", 0.3054, 0.6993, 0.2646], ["N", 0.1061, 0.7956, 0.6518], ["N", 0.5054, 0.8392, 0.6732], ["O", 0.7015, 0.3781, 0.0061], ["Si", 0.1211, 0.8916, 0.7592], ["O", 0.4621, 0.858, 0.3358], ["O", 0.3629, 0.2836, 0.2805], ["Al", 0.4526, 0.3851, 0.9916], ["N", 0.8998, 0.2232, 0.9673], ["Si", 0.2406, 0.2043, 0.2494], ["N", 0.8099, 0.0414, 0.8377], ["N", 0.9753, 0.1278, 0.2231], ["Si", 0.0067, 0.6392, 0.3349], ["Si", 0.8058, 0.6682, 0.9366], ["N", 0.7343, 0.2167, 0.1687], ["N", 0.2404, 0.2215, 0.6012], ["N", 0.5052, 0.3315, 0.832], ["O", 0.618, 0.8966, 0.0184], ["Si", 0.2135, 0.3886, 0.0742], ["N", 0.2463, 0.0342, 0.9965], ["Al", 0.3152, 0.0983, 0.6494], ["O", 0.0203, 0.516, 0.4005], ["Si", 0.5355, 0.6494, 0.0108], ["Al", 0.8916, 0.2307, 0.1437], ["N", 0.8871, 0.5695, 0.0117], ["N", 0.9861, 0.9974, 0.99], ["Al", 0.2657, 0.7071, 0.418], ["Si", 0.7473, 0.9686, 0.4652], ["O", 0.5658, 0.0744, 0.2234], ["N", 0.8455, 0.42, 0.625], ["N", 0.319, 0.0831, 0.2277], ["N", 0.8637, 0.6579, 0.3244], ["N", 0.0831, 0.3663, 0.546], ["O", 0.1969, 0.2619, 0.1287], ["O", 0.2307, 0.9967, 0.746], ["N", 0.279, 0.4196, 0.4394], ["N", 0.9485, 0.8599, 0.2274], ["Al", 0.454, 0.1691, 0.1995], ["Al", 0.9344, 0.3889, 0.4784], ["N", 0.0753, 0.6477, 0.202], ["Al", 0.0447, 0.5928, 0.0495], ["Al", 0.9499, 0.9981, 0.1468], ["Al", 0.5212, 0.1616, 0.8331], ["N", 0.4973, 0.2738, 0.0934], ["Si", 0.7948, 0.1732, 0.4624], ["N", 0.9168, 0.2394, 0.4383]]}, "structure_after_r2scan": {"lattice_angstrom": [[11.925, -0.002, -0.08], [-0.002, 11.703, 0.037], [-0.08, 0.037, 11.427]], "sites_fractional": [["Si", 0.2861, 0.9727, 0.1344], ["Al", 0.7354, 0.0933, 0.7056], ["N", 0.8226, 0.8112, 0.9654], ["N", 0.2805, 0.8495, 0.4854], ["O", 0.6984, 0.2507, 0.5135], ["N", 0.0909, 0.7557, 0.3836], ["Si", 0.2015, 0.2912, 0.4819], ["Si", 0.1836, 0.4685, 0.8752], ["Al", 0.3381, 0.3193, 0.7905], ["N", 0.7558, 0.2445, 0.7702], ["O", 0.3775, 0.4461, 0.6933], ["Al", 0.9698, 0.0516, 0.6174], ["O", 0.8977, 0.3843, 0.1301], ["Si", 0.4254, 0.7782, 0.2256], ["O", 0.7782, 0.9983, 0.1311], ["N", 0.1621, 0.5903, 0.7992], ["Al", 0.9442, 0.3809, 0.9795], ["N", 0.5672, 0.4551, 0.5467], ["Al", 0.7077, 0.397, 0.5314], ["N", 0.2027, 0.631, 0.0278], ["N", 0.418, 0.9394, 0.8673], ["N", 0.1454, 0.8322, 0.8898], ["N", 0.1599, 0.9031, 0.1638], ["Al", 0.023, 0.1354, 0.3751], ["N", 0.691, 0.5213, 0.2126], ["O", 0.8321, 0.6366, 0.7947], ["N", 0.4757, 0.4945, 0.3135], ["Si", 0.7014, 0.0874, 0.2241], ["Al", 0.8994, 0.9181, 0.8823], ["N", 0.3884, 0.8766, 0.1219], ["O", 0.6782, 0.6394, 0.9766], ["Si", 0.3114, 0.0319, 0.8704], ["Al", 0.6591, 0.3481, 0.8557], ["N", 0.5228, 0.6916, 0.1598], ["N", 0.2586, 0.4685, 0.1929], ["Al", 0.3914, 0.7694, 0.5834], ["Si", 0.8349, 0.7994, 0.2892], ["Al", 0.9726, 0.1074, 0.8683], ["Si", 0.43, 0.8105, 0.7951], ["N", 0.2098, 0.6108, 0.5518], ["O", 0.7973, 0.4557, 0.4159], ["O", 0.8949, 0.4145, 0.8302], ["Si", 0.528, 0.9746, 0.6159], ["Al", 0.1198, 0.8739, 0.5044], ["O", 0.5858, 0.072, 0.7141], ["Si", 0.1883, 0.6809, 0.6812], ["Al", 0.4781, 0.8732, 0.999], ["Al", 0.1132, 0.2793, 0.6751], ["N", 0.9839, 0.2076, 0.7239], ["Si", 0.8043, 0.5082, 0.7482], ["N", 0.6412, 0.1775, 0.945], ["Si", 0.8779, 0.3079, 0.7272], ["Si", 0.5482, 0.5466, 0.1923], ["Al", 0.1403, 0.494, 0.4855], ["O", 0.1806, 0.3571, 0.7844], ["Al", 0.2334, 0.7055, 0.8955], ["N", 0.7499, 0.0717, 0.3628], ["N", 0.5088, 0.5126, 0.05], ["O", 0.7329, 0.7981, 0.1936], ["O", 0.6469, 0.6239, 0.4096], ["N", 0.365, 0.1554, 0.8038], ["N", 0.3012, 0.3986, 0.95], ["N", 0.4238, 0.6366, 0.5025], ["Si", 0.7777, 0.1641, 0.9059], ["N", 0.8148, 0.0574, 0.5725], ["Si", 0.751, 0.5663, 0.3382], ["Si", 0.3501, 0.4233, 0.3058], ["Al", 0.124, 0.9346, 0.0048], ["Al", 0.5315, 0.4441, 0.7019], ["N", 0.1612, 0.2162, 0.3645], ["N", 0.4185, 0.039, 0.5454], ["Si", 0.7353, 0.8705, 0.0708], ["Al", 0.341, 0.5188, 0.5631], ["N", 0.6701, 0.4774, 0.768], ["O", 0.7994, 0.8533, 0.4159], ["N", 0.0929, 0.4333, 0.9958], ["O", 0.6279, 0.947, 0.5251], ["N", 0.0514, 0.0156, 0.4894], ["Si", 0.5303, 0.5574, 0.447], ["Si", 0.2284, 0.6158, 0.1713], ["N", 0.3178, 0.7351, 0.7335], ["N", 0.4683, 0.7313, 0.9165], ["N", 0.9997, 0.9755, 0.7598], ["Si", 0.0803, 0.8103, 0.2367], ["Al", 0.7831, 0.4834, 0.096], ["Al", 0.3764, 0.9532, 0.4143], ["Si", 0.637, 0.2596, 0.0705], ["N", 0.3059, 0.6953, 0.2643], ["N", 0.1072, 0.7985, 0.6498], ["N", 0.5, 0.8428, 0.6701], ["O", 0.6995, 0.379, 0.0068], ["Si", 0.1183, 0.8944, 0.7596], ["O", 0.4598, 0.8543, 0.3408], ["O", 0.3654, 0.2802, 0.2845], ["Al", 0.4527, 0.3851, 0.9898], ["N", 0.8976, 0.2218, 0.9711], ["Si", 0.2462, 0.1996, 0.2534], ["N", 0.8101, 0.0416, 0.8396], ["N", 0.9728, 0.1298, 0.223], ["Si", 0.0047, 0.6403, 0.3336], ["Si", 0.8069, 0.6696, 0.9365], ["N", 0.7323, 0.2182, 0.172], ["N", 0.2408, 0.2232, 0.6063], ["N", 0.5045, 0.3306, 0.8296], ["O", 0.617, 0.9018, 0.0185], ["Si", 0.2158, 0.3841, 0.0743], ["N", 0.2472, 0.0344, 0.0005], ["Al", 0.3156, 0.0972, 0.6477], ["O", 0.0196, 0.5172, 0.4002], ["Si", 0.5414, 0.6487, 0.01], ["Al", 0.8862, 0.2326, 0.1477], ["N", 0.8903, 0.5731, 0.013], ["N", 0.9866, 0.9978, 0.992], ["Al", 0.2543, 0.7123, 0.4136], ["Si", 0.7469, 0.9685, 0.4671], ["O", 0.5669, 0.0722, 0.2219], ["N", 0.8476, 0.4195, 0.6262], ["N", 0.3244, 0.0757, 0.2394], ["N", 0.8637, 0.6588, 0.3244], ["N", 0.0843, 0.3657, 0.5444], ["O", 0.2056, 0.2553, 0.1272], ["O", 0.2274, 0.999, 0.7468], ["N", 0.2791, 0.4194, 0.4408], ["N", 0.9474, 0.8604, 0.2247], ["Al", 0.4565, 0.1677, 0.2035], ["Al", 0.935, 0.3901, 0.4789], ["N", 0.0757, 0.6475, 0.1999], ["Al", 0.0453, 0.5895, 0.0466], ["Al", 0.9438, 0.0011, 0.1473], ["Al", 0.5202, 0.162, 0.8332], ["N", 0.4982, 0.2727, 0.0945], ["Si", 0.7969, 0.1728, 0.4613], ["N", 0.9173, 0.2395, 0.4406]]}, "run_times": ["r²SCAN and HSE06 on the channel's crystal in our DFT code (8 atoms): 26 s on 16 vCPUs (Intel Xeon).", "melt, quench and vibrations of the glass with PET-MAD, 6 runs (133 atoms): 2,702 to 4,675 s each on 4 vCPUs (AMD EPYC).", "r²SCAN relaxation of the glass in our DFT code, 6 runs (133 atoms): 99 to 335 s each on 16 vCPUs (AMD EPYC, Intel Xeon).", "levels of the glass in our DFT code, once with HSE06 and twice with dielectric-dependent PBE0, 6 runs (133 atoms): 157 to 650 s each on 16 vCPUs (AMD EPYC, Intel Xeon).", "melt and quench of the insulator on the channel with PET-MAD, 10 runs (256 atoms): 1,063 to 1,541 s each on 16 vCPUs (AMD EPYC, Intel Xeon).", "r²SCAN relaxation of the stack in our DFT code, 10 runs (256 atoms): 133 to 268 s each on 16 vCPUs (Intel Xeon)."]}